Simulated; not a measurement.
{"formula": "Pb2ZrTiO6", "space_group": "P4mm", "property": "Bader charges", "method": {"name": "r²SCAN, with Bader's analysis of the density", "program": "our DFT code", "known_error": "In our tests on over 100 crystals, our DFT code's and VASP's mean charges of an element differed by 0.01 e in the median, and by about 0.3 e at most, in perchlorates, where our DFT code's match a calculation with all the electrons."}, "notes": ["Sites are numbered by element in the order of the structure's list, and are given only where an element's atoms differ by 0.05 e or more.", "A Bader charge is not an oxidation state: in a salt it's usually smaller, and in an alloy it also counts how the atoms share the space.", "Our own script averages the atoms' charges, and gives any maximum of the density on a bond between two like atoms of a non-metal or metalloid to those atoms.", "The values leave out spin–orbit coupling.", "The remaining notes are on the crystal's structure and ground state.", "The gap in r²SCAN is typically 20 to 30% too narrow, by our tests.", "With spin–orbit coupling a gap in r²SCAN is usually too narrow, so it needn't be nearer the real one than the gap without."], "values": {"mean_charges_e": {"Pb": 1.41, "Zr": 2.64, "Ti": 2.3, "O": -1.29}, "charges_of_unlike_sites_e": {"O1": -1.34, "O2": -1.17, "O3": -1.31}, "mean_basin_volumes_Å3": {"Pb": 20.6, "Zr": 10.1, "Ti": 7.2, "O": 13.2}}, "structure": {"cell": {"a": 5.646, "c": 4.325}, "sites": [["Pb", "2c", 0.5, 0, 0], ["Zr", "1a", 0, 0, 0.4383], ["Ti", "1b", 0.5, 0.5, 0.4484], ["O", "1a", 0, 0, 0.8945], ["O", "1b", 0.5, 0.5, 0.8512], ["O", "4d", 0.2583, 0.2583, 0.3533]], "relaxed_in": "r²SCAN", "starting_structure": "a calculated one from the Materials Project"}, "ground_state": {"method": "r²SCAN", "program": "our DFT code", "energy_above_hull_meV_per_atom": 21, "magnetic_order": "none"}, "notes_on_the_results": {"notes": ["The remaining notes are on the crystal's structure and ground state.", "The crystal's relaxation began in space group P1 with 10 atoms in the primitive cell, and ended within 0.03 Å of the higher symmetry of space group P4mm."]}, "run_times": {"this_property": ["Our DFT code, r²SCAN single point with Bader charges (10 atoms, 280 k-points): 10 s on 16 vCPUs (AMD EPYC)."]}}